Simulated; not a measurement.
{"formula": "C22H28MgN2O10", "space_group": "P-1", "property": "electric field gradients and quadrupole couplings", "method": {"name": "r²SCAN+rVV10", "program": "dft", "known_error": "In our tests on 74 crystals, 83 quadrupole couplings of various elements lay typically 10% from the measured ones, and within 25% four times in five, though small ones can be far off."}, "notes": ["The gradients are for atoms at rest. Vzz is the tensor's principal value of largest size. A coupling is the size of eQVzz/h, for the isotope's tabulated quadrupole moment Q (Stone, IAEA, INDC(NDS)-0833, 2021). A site's number counts its element's sites in the structure's order.", "Our tests had no ²H, and no ¹⁴N in a molecule. Where water or a CH₃, NH₃ or NH₄ group turns, a measured coupling is an average, and can be far smaller.", "The remaining notes are on the crystal's structure and ground state.", "In a crystal of molecules, the gap in r²SCAN+rVV10 was typically 35 to 45% narrower than by G₀W₀ in our tests."], "caution": "Some of these results are doubtful; see the notes after them.", "values": {"sites": {"N": {"Vzz_1e21_V_per_m2": -8.07, "asymmetry": 0.18, "Vzz_axis": "at 57° to its shortest bond (to C)", "isotope": "14N", "quadrupole_coupling_size_MHz": 3.99, "highest_NQR_line_MHz": 3.16}, "H1": {"Vzz_1e21_V_per_m2": 3.65, "asymmetry": 0.11, "isotope": "2H", "quadrupole_coupling_size_MHz": 0.252, "highest_NQR_line_MHz": 0.196}, "H2": {"Vzz_1e21_V_per_m2": 2.78, "asymmetry": 0.06, "isotope": "2H", "quadrupole_coupling_size_MHz": 0.192, "highest_NQR_line_MHz": 0.147}, "H3": {"Vzz_1e21_V_per_m2": 2.82, "asymmetry": 0.06, "isotope": "2H", "quadrupole_coupling_size_MHz": 0.195, "highest_NQR_line_MHz": 0.149}, "H4": {"Vzz_1e21_V_per_m2": 2.72, "asymmetry": 0.07, "isotope": "2H", "quadrupole_coupling_size_MHz": 0.188, "highest_NQR_line_MHz": 0.145}, "H5": {"Vzz_1e21_V_per_m2": 2.9, "asymmetry": 0.13, "isotope": "2H", "quadrupole_coupling_size_MHz": 0.2, "highest_NQR_line_MHz": 0.156}, "H6": {"Vzz_1e21_V_per_m2": 3.28, "asymmetry": 0.12, "isotope": "2H", "quadrupole_coupling_size_MHz": 0.226, "highest_NQR_line_MHz": 0.177}, "H7": {"Vzz_1e21_V_per_m2": 2.9, "asymmetry": 0.06, "isotope": "2H", "quadrupole_coupling_size_MHz": 0.201, "highest_NQR_line_MHz": 0.153}, "H8": {"Vzz_1e21_V_per_m2": 2.78, "asymmetry": 0.06, "isotope": "2H", "quadrupole_coupling_size_MHz": 0.192, "highest_NQR_line_MHz": 0.147}, "H9": {"Vzz_1e21_V_per_m2": 3.32, "asymmetry": 0.12, "isotope": "2H", "quadrupole_coupling_size_MHz": 0.229, "highest_NQR_line_MHz": 0.179}, "H10": {"Vzz_1e21_V_per_m2": 2.68, "asymmetry": 0.18, "isotope": "2H", "quadrupole_coupling_size_MHz": 0.185, "highest_NQR_line_MHz": 0.147}, "H11": {"Vzz_1e21_V_per_m2": 2.64, "asymmetry": 0.08, "isotope": "2H", "quadrupole_coupling_size_MHz": 0.183, "highest_NQR_line_MHz": 0.141}, "H12": {"Vzz_1e21_V_per_m2": 2.92, "asymmetry": 0.06, "isotope": "2H", "quadrupole_coupling_size_MHz": 0.201, "highest_NQR_line_MHz": 0.154}, "H13": {"Vzz_1e21_V_per_m2": 2.76, "asymmetry": 0.09, "isotope": "2H", "quadrupole_coupling_size_MHz": 0.191, "highest_NQR_line_MHz": 0.147}, "H14": {"Vzz_1e21_V_per_m2": 2.71, "asymmetry": 0.07, "isotope": "2H", "quadrupole_coupling_size_MHz": 0.187, "highest_NQR_line_MHz": 0.144}, "Mg": {"Vzz_1e21_V_per_m2": 1.82, "asymmetry": 0.53, "isotope": "25Mg", "quadrupole_coupling_size_MHz": 8.76, "highest_NQR_line_MHz": 2.5}, "C1": {"Vzz_1e21_V_per_m2": -2.44, "asymmetry": 0.95}, "C2": {"Vzz_1e21_V_per_m2": 2.8, "asymmetry": 0.32}, "C3": {"Vzz_1e21_V_per_m2": 3.44, "asymmetry": 0.12}, "C4": {"Vzz_1e21_V_per_m2": 3.15, "asymmetry": 0.29}, "C5": {"Vzz_1e21_V_per_m2": 2.94, "asymmetry": 0.13}, "C6": {"Vzz_1e21_V_per_m2": 3.2, "asymmetry": 0.17}, "C7": {"Vzz_1e21_V_per_m2": 2.64, "asymmetry": 0.51}, "C8": {"Vzz_1e21_V_per_m2": 3.81, "asymmetry": 0.16}, "C9": {"Vzz_1e21_V_per_m2": 3.68, "asymmetry": 0.26}, "C10": {"Vzz_1e21_V_per_m2": 2.97, "asymmetry": 0.22}, "C11": {"Vzz_1e21_V_per_m2": 4.02, "asymmetry": 0.02}, "O1": {"Vzz_1e21_V_per_m2": -13.1, "asymmetry": 0.84, "isotope": "17O", "quadrupole_coupling_size_MHz": 8.09, "highest_NQR_line_MHz": 2.2}, "O2": {"Vzz_1e21_V_per_m2": -12.6, "asymmetry": 0.6, "isotope": "17O", "quadrupole_coupling_size_MHz": 7.79, "highest_NQR_line_MHz": 2.2}, "O3": {"Vzz_1e21_V_per_m2": -11.9, "asymmetry": 0.84, "isotope": "17O", "quadrupole_coupling_size_MHz": 7.37, "highest_NQR_line_MHz": 2.0}, "O4": {"Vzz_1e21_V_per_m2": 15.2, "asymmetry": 0.99, "isotope": "17O", "quadrupole_coupling_size_MHz": 9.41, "highest_NQR_line_MHz": 2.49}, "O5": {"Vzz_1e21_V_per_m2": -12.6, "asymmetry": 0.57, "isotope": "17O", "quadrupole_coupling_size_MHz": 7.77, "highest_NQR_line_MHz": 2.21}}}, "structure": {"cell": {"a": 6.915, "b": 8.9, "c": 10.64, "alpha": 75.62, "beta": 73.63, "gamma": 69.21}, "sites": [["N", "2i", 0.1022, 0.2271, 0.9286], ["H", "2i", -0.021, 0.0788, 0.6165], ["H", "2i", 0.1305, 0.2611, 0.4309], ["H", "2i", 0.1237, 0.731, 0.6967], ["H", "2i", 0.1701, 0.7302, 0.2148], ["H", "2i", 0.1911, 0.9435, 0.7609], ["H", "2i", 0.198, 0.9834, 0.5388], ["H", "2i", 0.2774, 0.4898, 0.3852], ["H", "2i", 0.3352, 0.5841, 0.8673], ["H", "2i", 0.3676, 0.8963, 0.8421], ["H", "2i", 0.3413, 0.9549, 0.3171], ["H", "2i", 0.39, 0.2487, 0.5905], ["H", "2i", 0.4412, 0.3329, 0.0362], ["H", "2i", 0.4128, 0.6563, 0.5013], ["H", "2i", 0.485, 0.6749, 0.3253], ["Mg", "1a", 0, 0, 0], ["C", "2i", 0.0431, 0.361, 0.8362], ["C", "2i", 0.0615, 0.6299, 0.7137], ["C", "2i", 0.0812, 0.3651, 0.3557], ["C", "2i", 0.1057, 0.6299, 0.2354], ["C", "2i", 0.1271, 0.4936, 0.8107], ["C", "2i", 0.165, 0.4957, 0.3294], ["C", "2i", 0.2401, 0.2217, 0.9957], ["C", "2i", 0.2735, 0.4827, 0.8843], ["C", "2i", 0.2909, 0.0731, 0.1007], ["C", "2i", 0.3308, 0.3465, 0.9765], ["C", "2i", 0.4608, 0.7341, 0.4094], ["O", "2i", 0.1303, 0.0407, 0.6154], ["O", "2i", 0.2167, 0.9606, 0.1072], ["O", "2i", 0.226, 0.89, 0.8489], ["O", "2i", 0.2961, 0.8857, 0.4021], ["O", "2i", 0.4004, 0.0708, 0.1779]], "relaxed_in": "r²SCAN+rVV10", "starting_structure": "a measured one from the Crystallography Open Database"}, "ground_state": {"method": "r²SCAN+rVV10", "program": "dft", "energy_above_hull_meV_per_atom": 141, "magnetic_order": "none"}, "notes_on_the_results": {"notes": ["By Löwdin's projections, N's p orbital along the axis of Vzz holds 1.61 electrons, and the two across it 1.17 each on average. These counts move charge from anions to cations, so they compare only between sites with like neighbours, and to about 0.03 electron. In our tests such counts followed large changes of a gradient, but not always those of about 10%.", "Where the asymmetry is near 1, Vzz's sign and axis say little.", "The remaining notes are on the crystal's structure and ground state.", "Its volume ends 7% smaller than in the measured structure from which it began. The calculation leaves out thermal and zero-point expansion."]}, "run_times": {"this_property": ["r²SCAN+rVV10 single point with electric field gradients (63 atoms, 72 k-points): 25 s on 16 vCPUs (AMD EPYC).", "r²SCAN+rVV10 single point (63 atoms, 72 k-points): 77 s on 16 vCPUs (AMD EPYC).", "Together these used 27 vCPU-minutes."]}}